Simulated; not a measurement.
{"formula": "PbTiO3", "space_group": "R-3c", "property": "lattice thermal conductivity", "of": {"temperature_K": 300}, "method": {"name": "harmonic phonons by finite displacements in r²SCAN", "program": "Our DFT code for the forces and phonopy 4.13 for the interpolation, with our own scripts for the force constants and sums", "known_error": "In our tests of r²SCAN, 11 of 136 crystals with a measured structure had an imaginary mode, and in 7 crystals whose lowest mode was at 20i to 73i cm⁻¹, VASP's lay within 9 cm⁻¹ of it."}, "notes": ["The vibrations are calculated without spin–orbit coupling, which can shift them with such heavy atoms.", "The remaining notes are on the crystal's structure and ground state.", "A real form can lie above another if it is made at high pressure or temperature. DFT can also misrank two forms, as r²SCAN puts rutile above anatase, and hcp Co above bcc.", "The gap in r²SCAN is typically 20 to 30% too narrow, by our tests."], "caution": "Some of these results are doubtful; see the notes after them.", "structure": {"cell": {"a": 5.567, "c": 13.618}, "sites": [["Pb", "6a", 0, 0, 0.25], ["Ti", "6b", 0, 0, 0], ["O", "18e", 0.4816, 0, 0.25]], "relaxed_in": "r²SCAN", "starting_structure": "a calculated one from the Open Quantum Materials Database"}, "values": {"conductivity_W_per_m_K": null}, "ground_state": {"method": "r²SCAN", "program": "our DFT code", "energy_above_hull_meV_per_atom": 29, "magnetic_order": "none"}, "notes_on_the_results": {"notes": ["No conductivity was calculated, since the Boltzmann equation needs every phonon to be real.", "There are imaginary modes at 2 of the 4 wavevectors that were calculated. The lowest calculated mode is 171i cm⁻¹ at Γ. It has 78% of its kinetic energy on O and 17% on Ti, and moves the atoms mostly along c. O moves furthest. So the crystal would distort at 0 K, unless zero-point motion prevents it. Heat can make such a structure stable, which harmonic phonons can't show.", "The remaining notes are on the crystal's structure and ground state.", "The crystal lies 29 meV per atom above another structure of this formula, a measured one (COD 2107521) in space group P4mm."]}, "run_times": {"this_property": ["Our DFT code, r²SCAN single point, 9 runs (10 atoms, 6×6×6 k-mesh): 10 to 40 s each on 4 vCPUs (AMD EPYC), summing to 5.0 min.", "Our DFT code, r²SCAN single point, 21 runs (20 atoms, 108 k-points): 9 to 19 s each on 16 vCPUs (AMD EPYC), summing to 5.3 min.", "Our DFT code, r²SCAN DFPT permittivity and Born charges with their ground state (10 atoms, 5×5×5 k-mesh, further k-points of its own for the field's response): 10 s on 16 vCPUs (AMD EPYC).", "phonopy, phonon spectrum and thermal properties from given force constants (10 atoms): 2 s on 4 vCPUs (AMD EPYC).", "phonopy, phonon density of states from given force constants (10 atoms): 2 s on 4 vCPUs (Intel Xeon).", "Together these used 1.8 vCPU-hours."]}}